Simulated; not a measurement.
{"formula": "Si", "space_group": "Fd-3m", "property": "Seebeck coefficient against doping and temperature", "of": {"carriers": "holes"}, "method": {"name": "Boltzmann equation at a constant relaxation time, on r²SCAN's bands with spin–orbit coupling", "program": "The DFT code and BoltzTraP2 26.3.1", "known_error": "In our tests on 18 doped crystals with gaps under 1 eV in r²SCAN, it missed 76 measured coefficients by 24 μV/K in the median, and nine in ten by under 100."}, "notes": ["BoltzTraP2 interpolated the bands from 388 k-points that symmetry leaves distinct, and misses further points near the edges by about 2 meV.", "Each mass is that of one parabolic band with as many holes and the same conductivity or Seebeck coefficient. Those are of the holes alone, and count the undoped crystal's own among them.", "While one sign of carrier conducts, the coefficient depends on how the relaxation time changes with energy, and not on its length. The second set of values has scattering in proportion to the density of states, which in doped crystals missed measurements by more, nearly always falling short, and sometimes had the wrong sign.", "The highest power factor is sought among the dopings of 10¹⁷ to 10²¹ per cm³ that give the coefficient the carriers' own sign, and leave the Fermi level within 0.5 eV of the gap.", "Doping only moves the Fermi level in the static crystal's bands, which is crude at 10²¹ per cm³. Phonon drag and polarons are left out, and whether the crystal can be so doped or so heated isn't calculated."], "caution": "Some of these results are doubtful; see the notes after them.", "values": {"net_doping_per_cm3": [1e+18, 1e+19, 1e+20, 1e+21], "seebeck_coefficient_microvolt_per_K": {"300 K": [505, 311, 137, 35], "600 K": [595, 403, 213, 68], "900 K": [179, 435, 262, 98]}, "seebeck_coefficient_with_scattering_by_density_of_states_microvolt_per_K": {"300 K": [428, 240, 97, 19], "600 K": [536, 344, 165, 40], "900 K": [200, 384, 211, 61]}, "conductivity_over_relaxation_time_1e18_per_ohm_m_s": {"300 K": [0.081, 0.81, 8.2, 75], "600 K": [0.081, 0.81, 8.1, 74], "900 K": [0.21, 0.81, 7.8, 73]}, "undoped_seebeck_coefficient_microvolt_per_K": {"600 K": -55, "900 K": -35}, "undoped_seebeck_coefficient_with_scattering_by_density_of_states_microvolt_per_K": {"600 K": -9, "900 K": 17}, "undoped_conductivity_over_relaxation_time_1e18_per_ohm_m_s": {"600 K": 0.0092, "900 K": 0.2}, "undoped_carriers_of_each_sign_per_cm3": {"600 K": 5.3e+16, "900 K": 1.2e+18}, "fermi_level_below_the_valence_band_top_eV": {"300 K": [-0.08, -0.01, 0.07, 0.31], "600 K": [-0.22, -0.1, 0.04, 0.31], "900 K": [-0.34, -0.2, -0.01, 0.29]}, "conductivity_mass_in_electron_masses": {"300 K": [0.35, 0.35, 0.34, 0.37], "600 K": [0.35, 0.35, 0.35, 0.38], "900 K": [0.36, 0.36, 0.36, 0.39]}, "seebeck_mass_in_electron_masses": {"300 K": [1.1, 1.1, 1.2, 1.2], "600 K": [1.1, 1.1, 1.2, 1.2], "900 K": [1.2, 1.2, 1.2, 1.2]}, "highest_power_factor_over_relaxation_time_1e10_W_per_m_K2_s": {"300 K": 16, "600 K": 42, "900 K": 75}, "doping_at_that_power_factor_per_cm3": {"300 K": 1e+20, "600 K": 3e+20, "900 K": 5e+20}, "seebeck_coefficient_at_that_power_factor_microvolt_per_K": {"300 K": 125, "600 K": 137, "900 K": 140}, "gap_of_these_bands_eV": 0.76}, "structure": {"origin_choice": 2, "cell": {"a": 5.444}, "sites": [["Si", "8a", 0.125, 0.125, 0.125]], "relaxed_in": "r²SCAN", "starting_structure": "a measured one from the Crystallography Open Database"}, "ground_state": {"method": "r²SCAN", "program": "dft", "energy_above_hull_meV_per_atom": 0, "magnetic_order": "none"}, "notes_on_the_results": {"notes": ["The undoped crystal's own electrons and holes change the coefficient by 10 μV/K or more up to 10¹⁹ per cm³ at 900 K, and the second set's often at heavier doping and lower temperature too. Those values hang on the gap, and on giving electrons and holes the same relaxation time. r²SCAN usually makes a gap too narrow. HSE06 gives these bands a gap of 1.13 eV.", "The bands have a gap of 0.76 eV, against a gap of 0.77 eV without spin–orbit coupling.", "Within 0.3 eV of their top, the valence bands have maxima at Γ (one valley, shared by 2 bands) and at Γ (one valley, 0.05 eV lower).", "The undoped values hang on the gap, and the coefficient above all on the assumption that electrons and holes have the same relaxation time. At 900 K the two sets disagree even in its sign, so the bands alone don't settle it. At 600 K they hold only for a perfect crystal, since a real one's defects can outnumber so few carriers. At 300 K the gap is too wide for the sums to give them.", "The remaining notes are on the crystal's structure and ground state.", "At its size, the gap in r²SCAN is typically 20 to 40% too narrow, by our tests, and can be under half the real one."]}, "run_times": {"this_property": ["r²SCAN+SOC single point with band energies, 4 runs (2 atoms, 432 k-points): from 4 s (bands at 71 k-points) to 7 s (bands at 130 k-points) on 4 vCPUs, summing to 22 s.", "BoltzTraP2, band interpolation and Boltzmann transport (2 atoms, 5 bands, 388 irreducible k-points): 33 s on 4 vCPUs (AMD EPYC).", "BoltzTraP2, band interpolation and search for valleys (2 atoms, 5 bands, 388 irreducible k-points): 38 s on 4 vCPUs (AMD EPYC).", "Together these used 6.2 vCPU-minutes."]}}